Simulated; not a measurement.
{"formula": "Re4Si7", "space_group": "Cm", "property": "relaxed structure and formation energy", "method": {"name": "r²SCAN", "program": "our DFT code", "known_error": "On alloys and other crystals with few anions or none in our tests, it missed measured formation enthalpies by 0.05 eV per atom and volumes by 1.5% on average. Its competing phases and elements may have used one too. Put on one zero, their energies agreed within 0.13 meV per atom in nine of ten, but about one magnetic run in fifty ended in another state."}, "notes": ["A learned potential took the relaxation's first steps, and DFT finished it. No distortion of lower symmetry was looked for, except any that an order of spins or orbitals brings, so the crystal may be unstable against one.", "The values with spin–orbit coupling rest on a further run, with no atom moved. All the others leave it out. In our tests on six compounds, our DFT code and VASP differed by 0.01 eV per atom on average in the coupling's effect on the formation energy.", "The hull is built from a list of measured and predicted phases of these elements, in the same method. Most of those were relaxed by a learned potential and then loosely by DFT, which in a few left the potential's cell as it was.", "In our tests the cohesive energies of 22 transition metals missed by 0.4 eV per atom on average, and a compound carries its elements' errors in proportion.", "A label such as Re1 counts that element's sites, in the structure's order.", "The formation energy is relative to hcp Re and diamond Si.", "The relaxed crystal is itself among the listed phases, one from the Materials Project."], "caution": "Some of these results are doubtful; see the notes after them.", "structure": {"cell": {"a": 23.149, "b": 3.141, "c": 8.287, "beta": 92.82}, "sites": [["Re", "2a", 0, 0, 0], ["Re", "2a", 0.1161, 0, 0.8585], ["Re", "2a", 0.2455, 0, 0.7395], ["Re", "2a", 0.3711, 0, 0.6078], ["Re", "2a", 0.4972, 0, 0.4774], ["Re", "2a", 0.6223, 0, 0.3676], ["Re", "2a", 0.7462, 0, 0.2566], ["Re", "2a", 0.8706, 0, 0.1137], ["Si", "2a", 0.0381, 0, 0.2838], ["Si", "2a", 0.0774, 0, 0.5743], ["Si", "2a", 0.1728, 0, 0.1298], ["Si", "2a", 0.2035, 0, 0.4497], ["Si", "2a", 0.3287, 0, 0.3127], ["Si", "2a", 0.3414, 0, 0.8926], ["Si", "2a", 0.4528, 0, 0.1852], ["Si", "2a", 0.5301, 0, 0.7793], ["Si", "2a", 0.5823, 0, 0.0718], ["Si", "2a", 0.6634, 0, 0.6761], ["Si", "2a", 0.7597, 0, 0.9702], ["Si", "2a", 0.7896, 0, 0.5454], ["Si", "2a", 0.9157, 0, 0.4161], ["Si", "2a", 0.9227, 0, 0.797]], "relaxed_in": "r²SCAN", "before_relaxation": {"source": "a calculated one from the Materials Project", "space_group": "Cm", "cell": {"a": 23.299, "b": 3.159, "c": 8.344, "beta": 92.85}, "sites": [["Re", "2a", 0, 0, 0], ["Re", "2a", 0.1162, 0, 0.8603], ["Re", "2a", 0.2461, 0, 0.7404], ["Re", "2a", 0.3714, 0, 0.6063], ["Re", "2a", 0.4967, 0, 0.479], ["Re", "2a", 0.6219, 0, 0.3702], ["Re", "2a", 0.746, 0, 0.2569], ["Re", "2a", 0.8705, 0, 0.114], ["Si", "2a", 0.0378, 0, 0.2848], ["Si", "2a", 0.0777, 0, 0.5751], ["Si", "2a", 0.1742, 0, 0.1253], ["Si", "2a", 0.2032, 0, 0.4507], ["Si", "2a", 0.3285, 0, 0.3118], ["Si", "2a", 0.3433, 0, 0.8905], ["Si", "2a", 0.4525, 0, 0.1844], ["Si", "2a", 0.5306, 0, 0.7798], ["Si", "2a", 0.5824, 0, 0.0745], ["Si", "2a", 0.6639, 0, 0.6784], ["Si", "2a", 0.7619, 0, 0.9712], ["Si", "2a", 0.7896, 0, 0.5455], ["Si", "2a", 0.9153, 0, 0.4139], ["Si", "2a", 0.9261, 0, 0.7871]]}}, "values": {"formation_energy_eV_per_atom": -0.421, "energy_above_hull_meV_per_atom": 0, "cohesive_energy_eV_per_atom": 6.13, "band_gap_eV": 0.0, "states_at_fermi_level_per_eV_per_atom": 0.017, "unenhanced_sommerfeld_coefficient_mJ_per_K2_per_mol_of_atoms": 0.04, "density_g_per_cm3": 10.39, "volume_Å3_per_atom": 13.68, "magnetic_order": "none", "formation_energy_with_spin_orbit_eV_per_atom": -0.386, "band_gap_with_spin_orbit_eV": 0.0, "states_at_fermi_level_with_spin_orbit_per_eV_per_atom": 0.018, "dimensions_of_bonding": 3, "is_polar": true, "nearest_neighbours_Å": {"Re–Si": 2.39}, "neighbours": {"Re1, Re3, Re4 and Re5": "8 Si at 2.39 to 2.59 Å and 4 Re at 2.98 to 3.20 Å", "Re2": "8 Si at 2.47 to 2.60 Å and 4 Re (1 at 2.98, 2 at 3.14 and 1 at 3.20 Å)", "Re6": "10 Si at 2.52 to 2.82 Å and 4 Re (1 at 3.05, 1 at 3.08 and 2 at 3.14 Å)", "Re7": "8 Si at 2.41 to 2.55 Å and 4 Re (1 at 3.05, 2 at 3.14 and 1 at 3.17 Å)", "Re8": "9 Si at 2.48 to 2.94 Å and 4 Re (2 at 3.14, 1 at 3.17 and 1 at 3.18 Å)", "Si1, Si4 and Si9": "5 Re at 2.47 to 2.58 Å and 5 Si at 2.53 to 2.71 Å", "Si2": "5 Re (1 at 2.48, 2 at 2.53 and 2 at 2.58 Å) and 5 Si (1 at 2.53, 2 at 2.60 and 2 at 2.64 Å)", "Si3": "5 Re (2 at 2.51, 1 at 2.55 and 2 at 2.82 Å) and 5 Si (2 at 2.64, 1 at 2.71 and 2 at 2.92 Å)", "Si5, Si7, Si10, Si12 and Si13": "5 Re at 2.47 to 2.68 Å and 4 Si at 2.62 to 2.68 Å", "Si6": "4 Re (2 at 2.48, 1 at 2.49 and 1 at 2.50 Å) and 4 Si (2 at 2.56 and 2 at 2.60 Å)", "Si8": "5 Re (2 at 2.53, 1 at 2.58 and 2 at 2.60 Å) and 5 Si (2 at 2.60, 1 at 2.65 and 2 at 2.95 Å)", "Si11": "4 Re (1 at 2.41, 2 at 2.48 and 1 at 2.78 Å) and 4 Si (2 at 2.56 and 2 at 2.92 Å)", "Si14": "4 Re (1 at 2.39, 2 at 2.48 and 1 at 2.94 Å) and 4 Si (2 at 2.60 and 2 at 2.95 Å)"}, "lowest_mixture_of_other_formulas": [{"formula": "ReSi2", "space_group": "C2/m", "share_of_atoms": 0.818, "formation_energy_eV_per_atom": -0.258, "structure_is_by_analogy": true}, {"formula": "ReSi", "space_group": "P2_13", "share_of_atoms": 0.182, "formation_energy_eV_per_atom": -0.293, "structure_is_from": "the Materials Project"}], "energy_above_that_mixture_meV_per_atom": -156}, "measured": ["Measured on ReSi1.75 (alloy, triclinic, P1): band gap 0.12 eV (298 K, indirect, optical measurements).", "Measured on ReSi1.75 (alloy, triclinic, P1): band gap 0.15 eV (298 K, indirect, optical measurements)."], "notes_on_the_results": {"notes": ["The states at the Fermi level are averaged over about 0.1 eV. The mesh of k-points doesn't resolve so few, so they and the Sommerfeld coefficient are only rough.", "Learned potentials relaxed some other structures of this formula and put them higher, and DFT didn't calculate them, so one may still be lower. Of those with another symmetry than this one, the nearest are in space groups Pcca and P-4c2, and are estimated to lie about 50 and 50 meV per atom higher.", "No lower state came from starting with parallel spins.", "It has no gap, as the valence and conduction bands overlap, by at least 0.03 eV.", "With spin–orbit coupling it has no gap, as the valence and conduction bands overlap by at least 0.06 eV. Without it there is none, as they overlap by at least 0.03 eV. The two overlaps come from different k-points, so a change in them needn't all be the coupling's.", "Its bands, in r²SCAN, touch or overlap only slightly, and that functional can close a real gap."]}, "run_times": {"relaxation_and_ground_state": ["The learned potential PET-MAD, first guess at the structure, which DFT may not use (22 atoms): 18 s on 4 vCPUs (AMD EPYC).", "Our DFT code, r²SCAN single point, 5 runs (22 atoms): from 10 s (144 k-points, light settings) to 37 s (400 k-points) on 16 vCPUs (AMD EPYC), summing to 1.7 min.", "Our DFT code, r²SCAN relaxation (22 atoms, 144 k-points, 6 steps): 30 s on 16 vCPUs (AMD EPYC).", "Our DFT code, r²SCAN single point with band energies, 3 runs (22 atoms, 225 k-points): from 19 s (bands at 8 k-points) to 61 s (bands at 301 k-points) on 16 vCPUs (AMD EPYC), summing to 1.8 min.", "Our DFT code, r²SCAN single point with density of states (22 atoms, 80 k-points, 640-point k-mesh for the density of states): 37 s on 16 vCPUs (AMD EPYC).", "Our DFT code, r²SCAN+SOC single point with density of states (22 atoms, 80 k-points, 640-point k-mesh for the density of states): 1.7 min on 16 vCPUs (AMD EPYC).", "Our DFT code, r²SCAN+SOC single point with band energies (22 atoms, 80 k-points, bands at 11 k-points): 45 s on 16 vCPUs (AMD EPYC).", "Together these used 1.9 vCPU-hours."]}}